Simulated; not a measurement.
{"formula": "Na3NdBi2S6", "space_group": "C2/m", "property": "effective masses", "method": {"name": "r²SCAN without spin–orbit coupling or phonons, as the bare bands' conductivity masses, averaged over each edge's carriers at 300 K", "program": "Our DFT code and BoltzTraP2 26.3.1", "known_error": "Without spin–orbit coupling, masses in compounds of Tl, Pb, Bi, Po or At can be far off, and in our tests on two lead chalcogenides were about four times the measured ones or more."}, "notes": ["A carrier's mass is the harmonic mean over directions.", "The distance to the next band is the least at one k-point, among the states within 0.1 eV of the edge.", "Spin–orbit coupling on its heavy atoms can change the masses markedly.", "Real 4f levels, which are left out, can lie within the gap, and then take the place of a band edge.", "Coordinates of k are in the reciprocal axes of the conventional cell.", "The remaining notes are on the crystal's structure and ground state.", "Nd is calculated as trivalent, with its 4f electrons held in the core, so their moment and levels are left out. Its PAW file is pslibrary's, regenerated with an added f projector that was set by agreement with VASP.", "Without spin–orbit coupling, the gap in r²SCAN of a compound of Pb, Bi or Po can be far wider than the real one, as it is in PbTe and Bi₂Te₃.", "With spin–orbit coupling a gap in r²SCAN is usually too narrow, so it needn't be nearer the real one than the gap without.", "The ground state's values with spin–orbit coupling are our DFT code's without it, plus the changes that VASP finds in r²SCAN, since our DFT code can't add it with our PAW files that hold 4f electrons in the core."], "caution": "The crystal's structure or ground state is in some doubt; see the notes after the results.", "values": {"electron_mass_mₑ": 0.71, "electron_masses_by_direction_mₑ": {"along b": 0.48, "along a": 0.48, "normal to the ab plane": 17}, "electron_density_of_states_mass_mₑ": 1.6, "effective_density_of_conduction_states_at_300_K_per_cm3": 5.2e+19, "conduction_bottom_at": "near k = (0.01, 0, 0.27)", "distance_to_the_next_conduction_band_eV": 0.66, "hole_mass_mₑ": 0.78, "hole_masses_by_direction_mₑ": {"along a": 0.47, "along b": 0.78, "normal to the ab plane": 2.1}, "hole_density_of_states_mass_mₑ": 1.5, "effective_density_of_valence_states_at_300_K_per_cm3": 4.6e+19, "valence_top_at": "zone-boundary point k = (0, 1, 0)", "distance_to_the_next_valence_band_eV": 0.33}, "structure": {"cell": {"a": 7.06, "b": 12.228, "c": 7.098, "beta": 109.32}, "sites": [["Na", "2a", 0, 0, 0], ["Na", "4g", 0, 0.3301, 0], ["Nd", "2d", 0, 0.5, 0.5], ["Bi", "4h", 0, 0.1664, 0.5], ["S", "4i", 0.2442, 0, 0.7383], ["S", "8j", 0.2464, 0.3324, 0.737]], "relaxed_in": "r²SCAN", "starting_structure": "a calculated one from the Alexandria database"}, "ground_state": {"method": "r²SCAN", "program": "our DFT code", "energy_above_hull_meV_per_atom": 0, "magnetic_order_without_4f_moments": "none"}, "notes_on_the_results": {"notes": ["The remaining notes are on the crystal's structure and ground state.", "The ground state's band edges weren't searched for again with spin–orbit coupling, so its gap with that may be too wide."]}, "run_times": {"this_property": ["Our DFT code, r²SCAN single point with band energies, 6 runs (12 atoms, 36 k-points): from 8 s (bands at 64 k-points) to 25 s (bands at 320 k-points) on 16 vCPUs (Intel Xeon), summing to 94 s.", "Our DFT code, r²SCAN single point with band energies (12 atoms, 36 k-points, bands at 1 k-point): 12 s on 4 vCPUs (Intel Xeon).", "BoltzTraP2, band interpolation and Boltzmann transport (12 atoms, 4 bands, 708 irreducible k-points): 32 s on 4 vCPUs (AMD EPYC).", "Together these used 28 vCPU-minutes."]}}